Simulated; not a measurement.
{"property": "capture of carriers at a defect's level", "host": "monoclinic HfO₂", "formula": "HfO2", "space_group": "P2_1/c", "defect": "La on a site of Hf next to Nb on a site of Hf", "symbol": "La_Hf–Nb_Hf", "level": "(+2/+1)", "series": ["Capture at the levels of La_Hf–Nb_Hf in monoclinic HfO₂", "Capture at the (+2/+1) level of La_Hf in monoclinic HfO₂, alone and with a neighbouring defect", "Capture at the (+2/+1) level of Nb_Hf in monoclinic HfO₂, alone and with a neighbouring defect"], "method": "Every value is calculated by DFT, and not measured, in our plane-wave PAW DFT code. Each is under its method's name: the screened hybrid HSE06; DD-r²SCAN, which is r²SCAN with a share of 1/ε∞ = 0.22 of unscreened exact exchange; the middle-range hybrid HISS; or plain r²SCAN, whose gap is too narrow. The cell has 144 sites, on r²SCAN's lattice, with one mean-value k-point and smooth cutoffs centred on 510 eV (HSE06 and HISS) and 540 eV (DD-r²SCAN and r²SCAN). Each charge's start came from a search of many sites, shapes and spins in r²SCAN and HSE06, on an earlier build. HSE06 relaxed those starts. To find two states that a downhill path joins, one charge's structure is then given the other charge and relaxed. Each method relaxed both states at those spins, and followed each along the line through the minima, with closed shells kept unpolarised. Lower electronic states were searched for at both minima's structures, and not at the other points. The points take a looser SCF tolerance than the default, which moved a test's energy by under 0.2 meV. Where the carrier leaves its orbital on the defect, the difference of the two curves is extended as a straight line. Levels have Kumagai and Oba's correction (Phys. Rev. B 89, 195205), and count from that method's own band edges. The ions beyond the cell are added, as a second vibration that a point charge displaces, to the relaxation energies, Huang–Rhys factors, light, barriers and cross-sections. Cross-sections follow Alkauskas, Yan and Van de Walle (Phys. Rev. B 90, 075202), on each method's anharmonic curves. All take HSE06's electron–phonon coupling with the bands within 26 meV of the edge, uncorrected for the cell's charge, and a point charge's Sommerfeld factor at HSE06's harmonic mean mass. That analysis is by our own code. There is no spin–orbit coupling, dispersion term, vibrational entropy or narrowing of the gap by vibrations.", "lab_check": {"result": "This kind missed most of the marks that were set before it was compared with measurements. Only its levels passed. The figures are HSE06's, mostly for Si, Ge and GaN, and no gate oxide or silicon nitride was checked.", "levels": "Passed in HSE06 and DD-r²SCAN, and missed in the other two. 55 of 57 were found, and missed by 0.13 eV on average (10% of the gap), and by up to 0.67. DD-r²SCAN's missed by 0.13, HISS's by 0.18 and r²SCAN's by 0.28. Differences within a host missed by 0.14 eV, which is 90% of their mean size, though those over 0.2 eV had the right sign in 93% of pairs. The only three in oxides (Ga₂O₃ and ZnO) were all about 0.4 eV too shallow (34 to 71% of their depth). HSE06's gaps of GaN and AlN are 8% too narrow, and the other hybrids' 5 to 16% too wide. Oxides' gaps may be further off.", "relaxation_energies": "Missed. 20 were too large by 0.17 eV on average (53% of the measured mean), as an offset and not a factor, and the other hybrids' were larger still. In GaN about 0.07 eV of that comes from how the measured ones are defined. Changes within a host were good to 28%, and those over 0.1 eV had the right sign in 96% of pairs. Ten phonon energies were 37% too low, largely as they leave out the ions beyond the cell.", "light": "Missed. All 16 energies were too low, by 0.45 eV on average (17%; DD-r²SCAN's missed by 12% and HISS's by 11%) and by up to 1.3 in ZnO, though changes over 0.2 eV within a host all had the right sign. Ten widths in GaN were within 11% on average, but their order was unreliable.", "cross_sections": "Missed badly. 30 of 44 got a value. The 16 that release under three times their relaxation energy were off by a median factor of 10, and by up to 10⁵. The other 14 were off by a median factor of about 6,000, and by up to 10¹⁰ or more, nearly all too low, as were all 7 at attractive centres.", "barriers": "Missed. The cross-sections' own had a value for only 11, which missed by 0.02 eV on average, or as much as their size. Of the 16 classical barriers on the curves, 8 were under 0.1 eV, and the rest were 0.12 to 2.3 eV. So a high barrier or a small cross-section here doesn't show that the real capture is slow."}, "known_error": "A random sample, of 69 levels of 25 defects, was repeated in HSE06 in a cell about twice as large, at one k-point. In gaps over 2 eV the levels moved by 0.3% of the gap on average, the relaxation energies by 1.5% of their mean and the barriers by 5% of theirs. In narrower gaps those were 1.3%, 7% and 27%, the last mostly in a few cases. Cross-sections typically moved under twofold, but at worst by over 10⁵ (in Ge). By the later, fuller set of those repeats, about one in nine distances between the minima, and one in seven Huang–Rhys factors, moved by 10% or more. Searching 26 crossings in all coordinates changed their barriers by about 20% of their mean, and lowered 5 by over 0.1 eV. In a small cell, VASP's HSE06 repeated 172 sums of the two relaxation energies to 0.3% of their mean in the wider gaps, and to 0.5% in the narrower. In one more it ended in another electronic state, and was 55% higher. A barrier that rests on an extended curve is rough. Searching 61 defects again, with three times the random moves, found a lower state at 7 of their 183 stable charges (4%).", "definitions": "Q is the mass-weighted distance along the straight line from the higher charge's minimum (x = 0) to the lower's (x = 1). A charge's relaxation energy is its energy at the other's structure above its own minimum. Its phonon energy is from the cell's curvature along Q about that minimum, and its Huang–Rhys factor counts the phonons in its relaxation. A barrier on the curves is the least classical energy at which the two states meet, with the carrier at its band's edge. Tunnelling or a crossing off the line can make a real activation energy far lower, and a repulsive centre's field adds to it. Marcus's is (released − λ)²/4λ, for the mean relaxation energy λ, where the two are within twofold. A capture is inverted if it releases more than the final charge's relaxation energy. Light's energies are vertical ones, between the level and that band's edge. They're given where they lie in the gap and both charges keep the carrier on the defect, and don't show that it glows. A width is at half height, for a Gaussian. It takes one vibration along the line for all those in the cell, and so is narrower than they would give wherever soft and stiff ones both take part. A cross-section is for direct capture by many phonons alone, into one final structure, and is the coefficient over √(3kT/m), with the density-of-states mass. It leaves out capture through excited or hydrogen-like states, other vibrations, Auger capture and light, so a real one can be far larger. The carrier is taken to be in its band, though many oxides trap holes by themselves. A host's atom between the sites, with an empty site beside it, has sometimes just swung aside by about 1 Å, with its bonds whole. A small v is a vacancy.", "notes_with_values_in_HSE06_unless_they_name_another_method": ["In this host HSE06 traps a hole with no defect, about 0.11 eV from its band's edge. So a defect binds one only by as much as its level is deeper than that.", "Some of these results are doubtful; see the notes after them."], "band_gap_eV": {"HSE06": 5.72, "DD-r²SCAN": 6.58, "HISS": 6.58, "r²SCAN": 4.59}, "level_above_valence_band_eV": {"HSE06": 0.24, "DD-r²SCAN": 0.73, "HISS": 0.75}, "distance_between_the_minima_u½Å": {"HSE06": 3.29, "DD-r²SCAN": 3.49, "HISS": 3.63}, "longest_move_of_an_atom_Å": {"HSE06": 0.15, "DD-r²SCAN": 0.15, "HISS": 0.16}, "part_of_each_relaxation_energy_from_ions_beyond_the_cell_eV": 0.28, "states": [{"charge": 2, "net_spin_μB": 2, "structure_in_HSE06": "One La lies on a 7-fold site of Hf, with 7 O at 2.31 to 2.43 Å. One Nb lies on a 7-fold site of Hf, with 7 O at 1.87 to 2.26 Å. Those two atoms are 3.98 Å apart.", "relaxation_is_a_rough_one_from_an_extended_curve_in": "HSE06, DD-r²SCAN and HISS", "relaxation_energy_eV": {"HSE06": 1.04, "DD-r²SCAN": 1.11, "HISS": 1.34}, "phonon_energy_meV": {"HSE06": 25, "DD-r²SCAN": 26, "HISS": 26}, "Huang_Rhys_factor": {"HSE06": 34.0, "DD-r²SCAN": 35.0, "HISS": 43.0}}, {"charge": 1, "net_spin_μB": 1, "structure_in_HSE06": "One La lies on a 7-fold site of Hf, with 7 O at 2.30 to 2.42 Å. One Nb lies on a 7-fold site of Hf, with 7 O at 1.87 to 2.26 Å. Those two atoms are 3.96 Å apart.", "relaxation_energy_eV": {"HSE06": 1.28, "DD-r²SCAN": 1.38, "HISS": 1.48}, "phonon_energy_meV": {"HSE06": 29, "DD-r²SCAN": 28, "HISS": 28}, "Huang_Rhys_factor": {"HSE06": 38.0, "DD-r²SCAN": 42.0, "HISS": 45.0}}], "electron_capture": {"reaction": "La_Hf–Nb_Hf(+2) + e⁻ → La_Hf–Nb_Hf(+1)", "centre": "attractive", "energy_released_eV": {"HSE06": 5.48, "DD-r²SCAN": 5.85, "HISS": 5.83}, "barrier_rests_on_an_extended_curve_in": "HSE06, DD-r²SCAN and HISS", "barrier_on_the_curves_eV": {"HSE06": "over 2.5", "DD-r²SCAN": "over 2.5", "HISS": "over 2.5"}, "Marcus's_barrier_eV": {"HSE06": "over 2.5", "DD-r²SCAN": "over 2.5", "HISS": "over 2.5"}, "emitted_light_eV": {"HSE06": 4.21, "DD-r²SCAN": 4.47, "HISS": 4.35}, "its_width_at_0_K_eV": {"HSE06": 0.54, "DD-r²SCAN": 0.55, "HISS": 0.55}, "doubts_on_the_cross_section": "In HSE06 the capture releases over three times its relaxation energy, where one vibration gives far too little, and other routes usually take over. An attractive centre often captures much faster through its hydrogen-like states.", "direct_multiphonon_cross_section_at_300_K_cm²": {"HSE06": "under 1e-24", "DD-r²SCAN": "under 1e-24", "HISS": "under 1e-24"}, "in_HSE06": {"coupling_eV_per_u½Å": 0.015, "coupling_taken_at": "La_Hf–Nb_Hf(+2)", "Sommerfeld_factor_at_300_K": 21.0}}, "hole_capture": {"reaction": "La_Hf–Nb_Hf(+1) + h⁺ → La_Hf–Nb_Hf(+2)", "centre": "repulsive", "energy_released_eV": {"HSE06": 0.24, "DD-r²SCAN": 0.73, "HISS": 0.75}, "barrier_rests_on_an_extended_curve_in": "HSE06, DD-r²SCAN and HISS", "barrier_on_the_curves_eV": {"DD-r²SCAN": 0.04, "HISS": 0.07}, "Marcus's_barrier_eV": {"HSE06": 0.18, "DD-r²SCAN": 0.05, "HISS": 0.08}, "absorbed_light_that_frees_the_carrier_eV": {"HSE06": 1.51, "DD-r²SCAN": 2.11, "HISS": 2.22}, "direct_multiphonon_cross_section_at_300_K_cm²": {"HSE06": 3.3e-19, "DD-r²SCAN": 5.4e-17, "HISS": 1.4e-17}, "its_range_among_the_hybrids_in_decades": 2.2, "in_HSE06": {"coupling_eV_per_u½Å": 0.06, "coupling_taken_at": "La_Hf–Nb_Hf(+2)", "Sommerfeld_factor_at_300_K": 0.0014, "coefficient_at_300_K_cm³_per_s": 2.1e-12, "cross_section_cm²": {"150 K": 1.6e-21, "450 K": 3.6e-18}, "its_activation_energy_near_300_K_eV": 0.17}}, "agreement_between_methods": {"the_level_lies": {"in the gap's lower half": "HSE06, DD-r²SCAN and HISS"}, "the_lower_barrier_on_the_curves_is": {"the hole's": "HSE06, DD-r²SCAN and HISS"}, "the_electron's_capture_is": {"inverted": "HSE06, DD-r²SCAN and HISS"}, "the_hole's_capture_is": {"not inverted": "HSE06, DD-r²SCAN and HISS"}, "range_of_λ_among_the_hybrids_as_percent_of_its_mean": 20}, "atoms_in_HSE06": {"orbital_that_takes_the_carrier": "By Löwdin's projections at x = 0.5 and one k-point, which can make like atoms differ, it has 56% on O14 (mostly p), 6% on O10 (mostly p) and 5% on O16 (mostly p), and 14% on the half of the atoms that is furthest from the defect.", "bonds_and_near_distances_that_change_most_Å_from_+2_to_+1": ["Hf2–O15 2.141 → 2.277", "Hf1–O14 2.297 → 2.162", "Hf2–O14 2.195 → 2.063", "O14–Hf3 2.135 → 2.014", "O18–Hf3 2.156 → 2.236", "Hf3–O19 2.085 → 2.165"], "columns": "atom | place at x = 0, in Å from the defect's middle | move to x = 1, in Å | moments at x = 0 and 1, in μB | Bader charges likewise", "nearest_atoms": ["La1 | -1.39 -1.41 0.18 | 0.00 0.02 0.02 | 0.04 0.04 | 2.22 2.21", "Nb1 | 1.39 1.41 -0.18 | -0.01 0.00 -0.01 | 0.00 0.00 | 2.94 2.94", "O1 | -0.18 0.44 -0.48 | -0.01 0.00 -0.01 | 0.00 0.00 | -1.24 -1.24", "O2 | 0.26 2.83 0.49 | 0.01 0.00 -0.02 | 0.00 0.00 | -1.28 -1.28", "O3 | 2.02 -0.01 1.17 | 0.00 -0.01 0.00 | 0.00 0.00 | -1.35 -1.35", "O4 | 2.92 2.43 -1.12 | -0.01 0.00 -0.01 | 0.00 0.00 | -1.35 -1.36", "O5 | 0.71 2.01 -2.06 | -0.01 -0.02 -0.02 | 0.00 0.00 | -1.31 -1.32", "O6 | 2.50 2.41 1.44 | 0.01 -0.01 -0.01 | 0.00 0.00 | -1.37 -1.38", "O7 | 2.44 -0.19 -1.39 | 0.00 0.00 0.00 | 0.00 0.00 | -1.39 -1.39", "O8 | 0.70 -2.34 0.64 | -0.01 -0.01 0.00 | 0.43 0.44 | -1.08 -1.08", "O9 | -0.71 -0.60 2.28 | 0.00 0.00 0.03 | 0.01 0.01 | -1.34 -1.34", "O10 | -2.42 -2.89 -1.36 | 0.12 0.01 0.05 | 0.07 0.00 | -1.36 -1.39", "O11 | -2.70 -2.94 1.49 | 0.00 0.01 0.00 | 0.00 0.00 | -1.39 -1.39", "O12 | -2.61 -0.14 -1.48 | -0.03 -0.02 0.01 | 0.01 0.01 | -1.39 -1.40", "Hf1 | -3.80 -3.94 -0.12 | 0.00 0.04 -0.07 | 0.00 0.00 | 2.77 2.77", "Hf2 | -3.25 -1.59 -2.88 | -0.08 -0.11 0.06 | 0.00 0.00 | 2.77 2.77", "O13 | -4.92 -2.37 0.51 | 0.00 0.02 0.02 | 0.03 0.00 | -1.34 -1.36", "O14 | -4.65 -3.08 -2.08 | 0.08 -0.09 -0.01 | 0.74 0.00 | -0.86 -1.35", "O15 | -2.20 -0.14 -4.04 | 0.00 0.00 0.01 | 0.00 0.00 | -1.40 -1.40", "O16 | -5.00 -5.73 -3.12 | -0.02 -0.07 0.00 | 0.03 0.00 | -1.35 -1.36", "O17 | -5.02 -0.63 -3.06 | 0.00 0.03 -0.02 | 0.04 0.00 | -1.34 -1.36", "O18 | -7.36 -5.36 -4.00 | 0.02 0.02 0.00 | 0.00 0.00 | -1.40 -1.40", "Hf3 | -6.33 -4.36 -2.39 | 0.11 0.07 0.02 | 0.01 0.00 | 2.76 2.77", "O19 | -7.82 -5.43 -1.39 | 0.03 0.02 0.00 | 0.00 0.00 | -1.40 -1.41"]}, "curves_in_HSE06": {"columns": "x | Q in u½Å | the cell's energy in eV above its own minimum, of La_Hf–Nb_Hf(+2) | of La_Hf–Nb_Hf(+1). Brackets mark a point that the curve leaves out, as one charge's electrons are changing their state there or before it, and a dash one that wasn't obtained.", "points": ["-1.72 | -5.66 | 2.603 | –", "-1.27 | -4.18 | 1.403 | –", "-0.84 | -2.77 | 0.606 | –", "-0.43 | -1.42 | 0.156 | (1.694)", "0.00 | 0.00 | 0.000 | 0.991", "0.25 | 0.82 | 0.049 | 0.566", "0.50 | 1.65 | 0.180 | 0.255", "0.75 | 2.47 | (0.343) | 0.065", "1.00 | 3.29 | (0.414) | 0.000", "1.37 | 4.51 | (0.560) | 0.147", "1.74 | 5.73 | (1.000) | 0.610", "2.11 | 6.96 | (1.773) | 1.411", "2.50 | 8.21 | (2.944) | 2.612"]}, "host_crystal": {"primitive_cell_Å": ["5.1136 0.0000 -0.0068", "0.0000 5.1816 0.0000", "-0.8647 0.0000 5.2237"], "supercell_matrix": [[-1, 2, -1], [1, 2, 1], [2, -1, -1]], "nearest_image_Å": 12.4, "means_over_directions_in_r²SCAN": {"optical_permittivity": 4.55, "static_permittivity": 17.6, "mean_longitudinal_optical_phonon_meV": 83}, "masses_of_one_band_and_valley_in_HSE06": {"electron": {"density_of_states": 1.6, "harmonic_mean": 1.3}, "hole": {"density_of_states": 3.1, "harmonic_mean": 2.7}}}, "notes_on_the_results": {"notes_with_values_in_HSE06_unless_they_name_another_method": ["In r²SCAN a carrier spread over the cell on relaxing, so there are no values.", "With no defect, this host traps two holes in HSE06 as an O–O bond, and this level is little deeper than that, if at all. "]}, "run_times": ["HSE06 relaxation and search for lower electronic states in our DFT code, 3 runs (144 atoms): 39 to 54 s each on one H100.", "HSE06 in our DFT code: both charges' relaxations, the points of both curves, and the searches for lower electronic states (144 atoms): 365 s on one H100.", "HSE06 relaxation of the perfect supercell, and band edges in the primitive cell, in our DFT code (144 atoms): 19 s on one H200.", "HSE06 electron–phonon couplings with the band edges in our DFT code (144 atoms): 126 s on one H100.", "DD-r²SCAN in our DFT code: both charges' relaxations, the points of both curves, and the searches for lower electronic states (144 atoms): 428 s on one H100.", "DD-r²SCAN relaxation of the perfect supercell, and band edges in the primitive cell, in our DFT code (144 atoms): 17 s on one H200.", "HISS in our DFT code: both charges' relaxations, the points of both curves, and the searches for lower electronic states (144 atoms): 425 s on one H100.", "HISS relaxation of the perfect supercell, and band edges in the primitive cell, in our DFT code (144 atoms): 49 s on one H200.", "r²SCAN in our DFT code: both charges' relaxations, the points of both curves, and the searches for lower electronic states (144 atoms): 1,733 s on 32 vCPUs (AMD EPYC 9755).", "r²SCAN relaxation of the perfect supercell, and band edges in the primitive cell, in our DFT code (144 atoms): 20 s on 32 vCPUs (AMD EPYC)."]}